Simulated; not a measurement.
{"material": "amorphous SiO₂/largely crystalline HfO₂ with an oxide layer of 50% Pm and 50% Sm, at 10.9×10¹⁴ cations/cm²", "family": "thinner and thicker dipole layers between amorphous silica and largely crystalline hafnia", "design": {"dopant": "Pm", "codopant": "Sm", "share": 50, "cations": 12}, "added_cations_1e14_per_cm2": {"Pm": 5.44, "Sm": 5.44}, "method": "Learned potentials made this structure. NEP89 quenched the two films, and PET-MAD relaxed them, and then, with every mass set to 25 u, melted the middle of the stack at 5000 K, held it at 3200 K for 4.5 ps, cooled it to 1400 K in 9 ps and then to 100 K, and relaxed it. r²SCAN in our DFT code at 500 eV (PAW, Γ point, dipole correction) then relaxed it for up to 12 steps, towards 0.12 eV/Å. Atoms tagged 0 stayed where the potentials put them, and those tagged 2 moved as one body. The undoped stacks' and crystalline oxides' values were calculated beforehand in our DFT code, with the same PAW files. A threshold shift is the vacuum step of a blank, which is the same stack with a layer of HfO₂, less this stack's. The learned potential is poor for open 4f shells, so it melted La in place of Pm, and only the DFT relaxation tells the two apart. There Pm is trivalent, with its 4f electrons held in the core, so their levels are left out of the gap. The learned potential is poor for open 4f shells, so it melted Y in place of Sm, and only the DFT relaxation tells the two apart. There Sm is trivalent, with its 4f electrons held in the core, so their levels are left out of the gap. The blank's layer has as many cations as this one. What HSE06 adds to the blank is taken from a blank with eight. No cell was tested for whether bonds still join the silica to the hafnia.", "check_against_measurements": "At this dose the method failed its check. With La, Al and Y, mean shifts from the blank were 0.37 V off, where predicting no shift gives 0.29, though the three came out in the measured order. From the stack with no layer, which wasn't the check's zero, they were 0.20 V off. The measured values were interpolated or scaled from other doses, and the other elements and quantities are unchecked at this one. No measured shift was compared for Pm. No measured shift was compared for Sm.", "limits": "There is no silicon channel, gate metal or fixed charge, and the layer was put at the interface by hand. The potentials have no explicit long-range electrostatics. PET-MAD's energies favour large dipoles more than r²SCAN's do, so it probably exaggerates differences between layers. The slab's free faces can set its gap. The melt's height is fixed by an assumed volume for each oxide, which the added thickness mostly repeats.", "note": "This is one small glass. Its step scatters from glass to glass by 0.6 to 1.2 V, depending on the layer, so only the mean of many is a prediction. A state's shares are as our DFT code divides it among the atoms, and another division would give other shares.", "caution": "Some of these results are doubtful; see the notes after them.", "zero_of_the_shifts": "The blank only adds HfO₂ to HfO₂, which should shift nothing, yet its vacuum step lies 0.41 ± 0.05 V from that of the stack with no layer, for an unknown cause. So the zero of these shifts is unsure by about that much, and those from the blank were mostly more negative than the measured ones.", "threshold_shift_of_all_cells_V": {"mean": -0.766, "standard_error": 0.071, "cells": 128, "mean_from_the_stack_with_no_layer": -0.356}, "r2SCAN": {"vacuum_step_hafnia_less_silica_eV": -1.911, "slab_gap_eV": 3.909, "highest_filled_state_shares": {"Si": 0.01, "O": 0.92, "Hf": 0.0, "Pm": 0.02, "Sm": 0.05}, "lowest_empty_state_shares": {"Si": 0.0, "O": 0.41, "Hf": 0.58, "Pm": 0.0, "Sm": 0.01}, "threshold_shift_V": -0.339, "largest_force_left_eV_per_angstrom": 0.944, "dopants": {"Pm": {"effective_coordination_number": 4.82, "oxygen_bond_angstrom": 2.33, "share_of_its_oxygens_on_Si": 0.62, "share_of_its_oxygens_on_Hf": 0.31}, "Sm": {"effective_coordination_number": 5.53, "oxygen_bond_angstrom": 2.342, "share_of_its_oxygens_on_Si": 0.38, "share_of_its_oxygens_on_Hf": 0.46}}, "Si_O_Si_bridges": 38, "oxygens_on_one_Si": 20, "O_O_bonds": 0}, "structure_from_the_learned_potentials": {"cell_angstrom": [10.5, 10.5, 31.0], "elements": "Si O O O O Si Si O O O Si O Si O O Si Si O Si Si O O O O O O O Si O O Si O O O O O O O Si O Si Si O O Si O Si O O O O Si O O O O Si O O O Si O O Si O O Si O O Si Si Si O Hf Hf O O O O O O O O Hf O Hf O O O O O Hf O Hf O Hf O O O O O Hf Hf O O Hf Hf O O O O O Hf Hf O O O O Hf Hf O O O O Hf Hf O O O O Hf Hf O O Hf Hf O Hf Hf O O O Hf O O Pm Sm O O O Pm O Pm O Sm Sm O Sm O O O O O Pm O O O Pm Pm O Sm O Sm O", "tags": "000001011011011100101010101100101100001101100101011011011110000110100100221222121111112221212121122121112212111222111122122112111222222112212211111111111111111111111111111111", "positions_angstrom": [[2.89, 8.423, 5.878], [7.888, 6.806, 6.227], [8.286, 2.009, 7.205], [9.665, 8.575, 5.73], [4.387, 8.602, 5.303], [8.668, 3.178, 16.621], [6.776, 9.222, 8.76], [4.243, 3.594, 9.755], [9.129, 3.016, 12.881], [8.072, 8.752, 7.896], [10.062, 1.675, 12.802], [8.667, 6.975, 10.963], [1.938, 3.24, 6.945], [7.188, 10.443, 9.738], [8.128, 5.295, 12.957], [8.479, 5.613, 10.003], [1.843, 8.073, 8.42], [3.144, 2.26, 6.466], [7.946, 6.877, 12.442], [1.388, 6.0, 6.42], [6.085, 2.059, 10.683], [4.971, 0.527, 5.713], [0.559, 8.671, 11.898], [1.742, 9.541, 5.521], [0.308, 5.192, 13.141], [8.966, 5.626, 8.415], [9.49, 4.565, 10.79], [9.524, 4.558, 12.436], [0.643, 9.047, 7.878], [0.4, 2.81, 6.641], [0.667, 1.285, 10.108], [2.182, 4.626, 6.182], [2.881, 9.665, 12.253], [10.115, 2.547, 16.087], [7.006, 9.18, 5.468], [5.868, 2.868, 6.157], [1.496, 6.551, 7.952], [10.315, 5.756, 6.123], [1.799, 9.226, 11.101], [6.929, 5.267, 10.297], [8.16, 8.385, 6.302], [4.306, 10.266, 12.82], [7.536, 3.251, 15.485], [10.125, 0.452, 6.25], [8.85, 5.644, 6.791], [1.563, 10.459, 10.086], [0.329, 9.528, 6.34], [2.32, 8.097, 9.977], [4.987, 1.571, 8.217], [1.735, 2.422, 10.642], [6.141, 7.999, 9.606], [9.874, 1.693, 7.222], [10.059, 1.188, 11.278], [4.445, 1.265, 13.459], [2.157, 7.042, 5.443], [5.23, 10.124, 11.472], [6.535, 0.522, 11.106], [2.604, 4.892, 11.035], [7.383, 0.682, 12.452], [5.635, 9.435, 7.633], [4.702, 1.822, 6.624], [6.578, 3.609, 8.519], [3.113, 8.473, 7.495], [2.934, 2.899, 16.8], [9.661, 0.551, 13.915], [1.97, 3.516, 8.53], [2.598, 3.67, 10.016], [10.328, 1.296, 8.707], [8.047, 4.34, 6.327], [5.496, 2.681, 9.306], [7.188, 3.207, 7.049], [5.518, 9.542, 6.02], [3.434, 2.141, 23.869], [10.433, 0.67, 25.262], [5.355, 7.609, 20.486], [6.929, 2.14, 23.874], [5.178, 4.628, 25.639], [5.184, 7.069, 25.69], [5.315, 8.65, 22.079], [5.185, 9.877, 25.636], [5.101, 0.604, 21.375], [0.138, 6.866, 16.043], [8.664, 0.981, 21.752], [3.318, 10.127, 21.431], [1.478, 7.067, 18.446], [1.53, 7.514, 20.363], [10.43, 4.668, 23.682], [10.428, 7.392, 23.877], [10.438, 9.919, 23.678], [1.648, 0.795, 21.73], [1.686, 9.874, 25.633], [8.676, 7.716, 20.136], [3.431, 4.669, 23.684], [3.464, 4.423, 21.561], [10.431, 2.143, 23.876], [6.747, 4.613, 21.477], [1.608, 8.775, 22.011], [3.431, 7.389, 23.88], [8.679, 4.628, 25.638], [7.231, 6.435, 20.733], [6.936, 7.388, 23.871], [8.634, 2.32, 20.013], [10.379, 10.292, 21.52], [1.967, 5.799, 21.277], [1.685, 1.816, 25.686], [3.434, 0.67, 25.261], [0.719, 1.131, 15.258], [8.677, 7.072, 25.697], [6.863, 8.865, 19.912], [7.182, 0.884, 19.765], [8.694, 3.783, 21.86], [3.437, 9.914, 23.679], [6.932, 5.922, 25.266], [8.68, 3.258, 24.164], [4.862, 5.741, 20.948], [5.198, 3.467, 22.125], [2.854, 6.575, 13.872], [10.483, 8.932, 19.896], [6.93, 0.672, 25.265], [8.681, 8.508, 24.162], [5.246, 10.496, 17.816], [1.679, 4.624, 25.638], [8.685, 9.881, 25.63], [1.022, 2.069, 13.436], [1.666, 2.107, 20.011], [1.681, 8.505, 24.162], [1.226, 9.791, 15.797], [10.479, 3.674, 19.829], [3.481, 8.35, 20.186], [5.179, 1.821, 25.692], [5.18, 3.26, 24.164], [5.184, 8.506, 24.163], [1.675, 7.067, 25.692], [6.932, 9.918, 23.681], [10.427, 5.92, 25.268], [6.963, 10.298, 21.512], [1.625, 3.376, 21.975], [1.682, 3.258, 24.162], [3.428, 5.92, 25.269], [8.676, 8.871, 21.915], [8.679, 1.821, 25.691], [6.932, 4.666, 23.683], [0.077, 4.694, 21.541], [8.736, 7.652, 18.169], [10.356, 1.08, 19.848], [0.856, 7.644, 13.885], [7.811, 9.742, 14.202], [6.354, 7.218, 12.458], [6.885, 3.463, 19.932], [4.446, 2.518, 17.194], [2.616, 4.3, 13.459], [6.691, 0.522, 15.495], [0.767, 5.012, 17.505], [3.424, 3.25, 20.013], [4.585, 0.469, 15.809], [8.383, 6.801, 16.088], [4.71, 9.281, 14.066], [0.238, 8.61, 17.344], [10.118, 6.449, 20.732], [2.61, 1.753, 15.649], [2.576, 4.324, 16.104], [8.986, 4.741, 17.036], [6.452, 7.525, 15.663], [6.504, 2.947, 13.552], [8.374, 2.222, 17.925], [4.971, 4.697, 13.522], [3.034, 0.634, 19.668], [7.439, 10.228, 17.628], [5.066, 6.39, 10.55], [8.921, 9.209, 16.067], [5.008, 6.937, 14.224], [8.715, 7.715, 13.603], [5.036, 1.726, 19.267], [1.822, 2.715, 17.994]]}, "structure_after_r2SCAN": {"cell_angstrom": [10.5, 10.5, 31.0], "elements": "Si O O O O Si Si O O O Si O Si O O Si Si O Si Si O O O O O O O Si O O Si O O O O O O O Si O Si Si O O Si O Si O O O O Si O O O O Si O O O Si O O Si O O Si O O Si Si Si O Hf Hf O O O O O O O O Hf O Hf O O O O O Hf O Hf O Hf O O O O O Hf Hf O O Hf Hf O O O O O Hf Hf O O O O Hf Hf O O O O Hf Hf O O O O Hf Hf O O Hf Hf O Hf Hf O O O Hf O O Pm Sm O O O Pm O Pm O Sm Sm O Sm O O O O O Pm O O O Pm Pm O Sm O Sm O", "tags": "000001011011011100101010101100101100001101100101011011011110000110100100221222121111112221212121122121112212111222111122122112111222222112212211111111111111111111111111111111", "positions_angstrom": [[2.89, 8.423, 5.878], [7.888, 6.806, 6.227], [8.286, 2.009, 7.205], [9.665, 8.575, 5.73], [4.387, 8.602, 5.303], [8.445, 2.93, 16.571], [6.776, 9.222, 8.76], [4.213, 3.683, 9.668], [8.751, 2.788, 12.894], [8.072, 8.752, 7.896], [9.757, 1.5, 12.709], [8.588, 6.806, 11.004], [1.938, 3.24, 6.945], [7.094, 10.462, 9.76], [7.886, 5.135, 12.953], [8.353, 5.534, 9.949], [1.843, 8.073, 8.42], [3.144, 2.26, 6.466], [7.725, 6.701, 12.397], [1.388, 6.0, 6.42], [5.969, 2.115, 10.672], [4.971, 0.527, 5.713], [0.44, 8.471, 11.842], [1.742, 9.541, 5.521], [0.045, 4.864, 13.02], [8.966, 5.626, 8.415], [9.164, 4.335, 10.741], [9.195, 4.293, 12.382], [0.643, 9.047, 7.878], [0.4, 2.81, 6.641], [0.636, 1.273, 10.12], [2.182, 4.626, 6.182], [2.774, 9.413, 12.299], [9.446, 1.867, 15.937], [7.006, 9.18, 5.468], [5.868, 2.868, 6.157], [1.496, 6.551, 7.952], [10.315, 5.756, 6.123], [1.681, 9.102, 11.14], [6.78, 5.326, 10.125], [8.16, 8.385, 6.302], [4.153, 10.182, 12.732], [7.398, 3.622, 15.533], [10.125, 0.452, 6.25], [8.85, 5.644, 6.791], [1.456, 10.41, 10.224], [0.329, 9.528, 6.34], [2.294, 8.078, 9.973], [4.987, 1.571, 8.217], [1.745, 2.393, 10.655], [6.137, 8.024, 9.613], [9.874, 1.693, 7.222], [9.903, 1.306, 11.147], [4.059, 1.113, 13.497], [2.157, 7.042, 5.443], [4.898, 10.24, 11.274], [6.29, 0.553, 11.041], [2.557, 4.857, 11.063], [6.934, 0.631, 12.502], [5.635, 9.435, 7.633], [4.702, 1.822, 6.624], [6.578, 3.609, 8.519], [3.113, 8.473, 7.495], [2.295, 2.41, 16.588], [9.247, 0.179, 13.499], [1.97, 3.516, 8.53], [2.582, 3.666, 10.011], [10.328, 1.296, 8.707], [8.047, 4.34, 6.327], [5.455, 2.728, 9.278], [7.188, 3.207, 7.049], [5.518, 9.542, 6.02], [3.03, 2.093, 23.663], [10.03, 0.622, 25.056], [4.979, 7.577, 20.204], [6.526, 2.092, 23.668], [4.775, 4.58, 25.433], [4.781, 7.021, 25.484], [4.977, 8.531, 21.85], [4.782, 9.829, 25.429], [4.704, 0.494, 21.204], [-0.266, 6.459, 15.82], [8.283, 0.916, 21.639], [2.908, 10.065, 21.217], [1.232, 6.843, 18.287], [1.116, 7.434, 20.168], [10.027, 4.62, 23.476], [10.024, 7.344, 23.671], [10.035, 9.872, 23.472], [1.224, 0.721, 21.551], [1.282, 9.827, 25.427], [8.273, 7.615, 19.777], [3.027, 4.621, 23.477], [3.064, 4.405, 21.353], [10.028, 2.095, 23.67], [6.328, 4.609, 21.281], [1.18, 8.711, 21.8], [3.028, 7.342, 23.673], [8.276, 4.58, 25.432], [6.824, 6.379, 20.45], [6.532, 7.34, 23.665], [8.254, 2.282, 19.952], [9.959, 10.181, 21.306], [1.543, 5.769, 21.154], [1.282, 1.768, 25.479], [3.031, 0.622, 25.054], [0.027, 0.41, 15.094], [8.274, 7.024, 25.491], [6.535, 8.811, 19.653], [6.828, 0.826, 19.658], [8.274, 3.747, 21.698], [3.034, 9.866, 23.472], [6.528, 5.874, 25.06], [8.276, 3.21, 23.958], [4.463, 5.722, 20.738], [4.78, 3.429, 21.909], [2.506, 6.18, 13.948], [10.069, 8.815, 19.613], [6.527, 0.624, 25.059], [8.278, 8.46, 23.956], [4.984, 10.318, 17.749], [1.276, 4.576, 25.432], [8.282, 9.833, 25.424], [0.633, 1.766, 13.548], [1.22, 2.062, 19.898], [1.277, 8.458, 23.956], [0.95, 9.099, 15.233], [10.077, 3.554, 19.752], [3.071, 8.309, 20.002], [4.776, 1.773, 25.486], [4.777, 3.212, 23.958], [4.781, 8.458, 23.957], [1.272, 7.019, 25.485], [6.528, 9.87, 23.475], [10.023, 5.872, 25.061], [6.594, 10.187, 21.323], [1.247, 3.332, 21.804], [1.279, 3.21, 23.956], [3.025, 5.872, 25.063], [8.284, 8.793, 21.687], [8.276, 1.773, 25.485], [6.529, 4.618, 23.477], [-0.32, 4.672, 21.365], [8.356, 7.351, 17.836], [9.924, 0.986, 19.683], [0.55, 7.246, 13.707], [7.338, 9.52, 14.158], [6.12, 6.988, 12.339], [6.5, 3.432, 19.777], [3.867, 2.22, 16.916], [2.332, 3.968, 13.339], [6.275, 0.697, 15.424], [0.741, 4.872, 17.24], [2.955, 3.275, 19.777], [4.082, 0.093, 15.767], [8.036, 5.869, 15.817], [4.836, 9.186, 13.86], [-0.148, 8.288, 17.068], [9.706, 6.401, 20.535], [1.872, 0.996, 15.901], [1.995, 3.724, 15.674], [9.149, 4.269, 17.15], [6.208, 7.09, 15.616], [6.15, 2.557, 13.831], [7.831, 2.15, 17.853], [4.656, 4.254, 13.67], [2.63, 0.611, 19.502], [7.181, 10.43, 17.501], [4.979, 6.424, 10.383], [8.834, 9.728, 15.966], [4.72, 6.528, 14.138], [8.442, 7.528, 13.596], [4.654, 1.705, 19.11], [1.323, 2.635, 17.878]]}, "notes_on_the_results": {"known_limit": "Where our DFT code holds a lanthanide's 4f shell in the core, it uses pslibrary's PAW files with an added f projector. That projector was set by agreement with VASP, so a repeat in VASP isn't wholly independent. "}, "run_times": ["melt and quench of 2 cells with the learned potential PET-MAD, 64 runs (174 atoms): 3,325 to 5,804 s each on 4 vCPUs (AMD EPYC, Intel Xeon).", "r²SCAN relaxation in our DFT code, 128 runs (174 atoms): 193 to 1,130 s each on 16 vCPUs (AMD EPYC, Intel Xeon).", "HSE06 single point in our DFT code, 4 runs (174 atoms): 570 to 1,102 s each on 16 vCPUs (AMD EPYC, Intel Xeon)."]}